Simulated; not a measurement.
{"property": "core-level binding energies and their shifts (XPS)", "surface": "bare InAs(110)", "species": "What this step leaves on the surface.", "step": "Dissociative adsorption, on bare InAs(110): SiH₃(NiPr₂) dissociates at its bond to NiPr₂", "equation": "SiH₃(NiPr₂) → SiH₃* + NiPr₂*", "notation": "A star marks what is bound to the surface. NiPr₂ is diisopropylamido.", "molecules": ["SiH₃(NiPr₂), (diisopropylamino)silane (DIPAS)"], "structure_from": "r²SCAN+rVV10 in our DFT code relaxed it, after a search with a learned potential. In that functional the step's energy is -0.23 eV, where a negative one is downhill. That doesn't show that the step occurs, and the product may have lower forms.", "series": ["Core levels after a step on several surfaces: SiH₃(NiPr₂) dissociates at its bond to NiPr₂, changing the surface"], "slab": "The slab was cut from the bulk crystal, with 5 atomic layers and a bare, relaxed back. The lowest 2 are held. Here its cell has 30 In, 30 As, Si, 17 H, 6 C and N in all, on 1.57 nm², which makes 0.64 of the added species per nm².", "definition": "A binding energy is the energy that takes one electron out of that atom's core shell, with the other electrons relaxed and the nuclei held, as in the main line of an X-ray photoelectron spectrum (XPS). It counts from the clean face's vacuum level, with the substrate's own lines held where they are on the clean face, as spectra are aligned in practice. A measured spectrum counts from the sample's Fermi level, and so lies several eV lower, so it's the distances between the lines here, the substrate's included, that compare with one. A shift is this line less the other, so that a positive one is a higher binding energy. Its initial-state part is the change in the depth of the shell's Kohn–Sham level without a hole, and its final-state part is the rest, which is negative where the hole is better screened. Satellites, multiplets and vibrations are left out.", "method": "Plane-wave PAW DFT in VASP 6.6.1, in r²SCAN, HSE06 and PBEsol, all on that one structure, with a cutoff of 450 eV, real-space projectors, Gaussian smearing of 0.05 eV, a shifted 2×2 mesh, and the Coulomb kernel cut off across the vacuum. The PAW files are In_d, As_GW, Si_GW, H, C and N_GW. Each energy is the difference of two self-consistent total energies, with and without the hole (ΔSCF). The hole is spherical and has no spin, and the rest of the core is frozen. The runs have no spin. The electron leaves the slab. Our own classical correction turns the thin slab, with a hole in every cell, into a thick solid with one hole. It treats the hole as a charge in a layered dielectric (after Komsa and Pasquarello, Phys. Rev. Lett. 110, 095505, 2013), whose permittivity is the slab's own answer to a field in r²SCAN. With a hole the bands' fillings are held, with few or no empty bands, so VASP's warnings of too few bands and of their order are expected. The energy is minimised until a step gains under 3 meV, or for at most 16 steps (twice, if those still gain over 30), in PBEsol from the ground state's orbitals, and then in each other functional from the last one's. That aims at the state which grows out of the ground state, though where the hole pulls an empty level down, electrons can drift into it. HSE06 took one point of that mesh, plus r²SCAN's change from there to the whole mesh. Charges are Bader's, from critic2, and count the hole's own. They're only a rough guide to a shift, since a hole makes its atom's basin swell, and the border between two atoms of one element moves easily. So a species' gain of Bader electrons overstates what the hole draws from the slab, most of all where its atom is bonded to the surface. A bond here is a distance within about 0.4 Å of the sum of two covalent radii. For H that is 0.3 Å, so a line's fragment may be named without an H that bridges to the surface.", "scale": "The calculation gives only differences, so each functional is made to match one measured line of each element, which no shift depends on: Si 2p3/2 at 107.1 eV in SiH4 gas (our estimate from the 107.3 eV that Ozaki et al., 2016 give for Si 2p, which we take for the doublet's centre); N 1s at 405.52 eV in NH3 gas (as given by Jana and Herbert, 2023); C 1s at 290.84 eV in CH4 gas (as given by Wang and Chong, 2025); In 3d5/2 at 443.9 eV from the Fermi level in indium (as given by the X-Ray Data Booklet), with HSE06 made to match r²SCAN on InMe3 gas instead; As 3d5/2 at 41.7 eV from the Fermi level in arsenic (as given by the X-Ray Data Booklet), with HSE06 made to match r²SCAN on AsH3 gas instead. ", "known_errors": "Our lab check was on bare and ended faces of Si, Ge, diamond and SiC, small organic molecules on Si and Ge, and bare III–V faces. r²SCAN missed 31 measured shifts between two lines of one element in one sample by 0.12 eV on average, or 25% of their mean size (HSE06 by 0.12 eV and PBEsol by 0.14 eV), and by 0.6 at most, and had the right sign in 24 of the 25 of 0.2 eV or more. It missed 6 distances between lines of unlike elements by 0.17 eV on average, or 0.06% (HSE06 by 0.16 eV and PBEsol by 0.24 eV), and by 0.3 at most. In a change of those from one species or surface to another it missed by 0.23 eV, or 25% of the changes' mean size. That met our own marks. It had no case like this one, with such a species on this sort of substrate, so these values' errors may be larger. The scale of In and As is set in a metallic crystal, and carries over to other materials less well. On such scales r²SCAN's binding energies of gases were off from measurements by -0.1 to +0.1 eV for Sn, -1.2 to -0.3 eV for Ti, -1.1 to -0.3 eV for Cr, +0.3 to +0.4 eV for Fe and +0.2 to +0.9 eV for Co (at most 0.3%), and no other element was tested. A distance between such a line and another element's has that error too, and shifts between like compounds should be surer. On the molecules by which we chose the PAW files, r²SCAN's shifts differed on average from those of all-electron PySCF, whose whole core relaxes, by 0.18 eV for Si (7%; 6 molecules; 0.11 eV in the final-state part alone), 0.04 eV for N (1%; 8 molecules; 0.02 eV in the final-state part alone), 0.05 eV for C (1%; 10 molecules; 0.03 eV in the final-state part alone), 0.04 eV for In (2%; 3 molecules; 0.08 eV in the final-state part alone) and 0.07 eV for As (3%; 3 molecules; 0.03 eV in the final-state part alone). In tests on a few insulators and semiconductors, a line moved by 0.03 eV on average and 0.16 at most with the holes twice as far apart, at the same coverage (21 holes, in PBEsol); by 0.03 eV on average and 0.10 at most with a thicker slab (9 holes, in PBEsol); by 0.01 eV on average and 0.08 at most with a finer k-mesh (15 holes, in PBEsol); by 0.03 eV on average and 0.13 at most with a cutoff of 600 eV and exact projectors (9 holes, in r²SCAN). Between our thin slabs of one compound, the distance of the substrate's own lines from each other varies by up to about 0.4 eV (0.7 in SrTiO₃). No shift of a surface species from a free molecule was checked against measurements, and such a one also has the error of the face's vacuum level. The lines are for this coverage, and include the field of the species in the other cells. In three PBEsol tests outside metals, a quarter of the coverage moved a line by 0.14 to 0.37 eV, or 14 to 27% of the species' change to the vacuum level. A line also depends on its structure: bonds 0.02 Å shorter moved one molecule's Hf 4f by 0.22 eV.", "substrate": {"about": "Its own lines are of a hole on one atom near the clean slab's middle, which is only 5 Å under its outermost atoms, moved by their initial-state shifts to the mean of that element's atoms there.", "binding_energy_eV": {"In 3d5/2": {"r²SCAN": 449.02, "HSE06": 448.98, "PBEsol": 448.92}, "As 3d5/2": {"r²SCAN": 45.34, "HSE06": 45.39, "PBEsol": 45.45}}, "electronic_permittivity_in_the_slab's_middle_in_r²SCAN": 11.9, "change_of_the_vacuum_level_from_the_clean_face's_in_r²SCAN_eV": -0.13}, "lines": [{"line": "Si 2p3/2", "atom": "Si1", "which_is": "Si in SiH3, bonded to 3 H, and to As of the surface", "atoms_like_it_with_itself": 1, "bond_lengths_ang": {"H": [1.48, 1.49, 1.49], "surface As": [2.34]}, "height_over_the_clean_face's_outermost_heavy_atom_ang": 1.2, "binding_energy_eV": {"r²SCAN": 105.26, "HSE06": 105.25, "PBEsol": 105.15}, "shifts": [{"from": "free SiH3(NiPr2)'s Si bonded to 3 H and N", "eV": {"r²SCAN": -1.15, "HSE06": -1.19, "PBEsol": -1.23}, "initial-state_part_in_r²SCAN_eV": 1.05, "final-state_part_in_r²SCAN_eV": -2.2}], "in_r²SCAN": {"bader_charge_without_and_with_the_hole_e": [2.31, 1.18], "species'_gain_of_bader_electrons_with_the_hole": 0.89, "correction_for_the_hole's_images_already_included_eV": 2.13}}, {"line": "N 1s", "atom": "N2", "which_is": "N in C6H14N, bonded to 2 C, and to In of the surface", "atoms_like_it_with_itself": 1, "bond_lengths_ang": {"C": [1.46, 1.46], "surface In": [2.07]}, "height_over_the_clean_face's_outermost_heavy_atom_ang": 1.8, "binding_energy_eV": {"r²SCAN": 401.25, "HSE06": 401.21, "PBEsol": 401.48}, "shifts": [{"from": "free SiH3(NiPr2)'s N bonded to 2 C and Si", "eV": {"r²SCAN": -2.38, "HSE06": -2.45, "PBEsol": -2.33}, "initial-state_part_in_r²SCAN_eV": -0.14, "final-state_part_in_r²SCAN_eV": -2.24}], "in_r²SCAN": {"bader_charge_without_and_with_the_hole_e": [-1.24, -1.18], "species'_gain_of_bader_electrons_with_the_hole": 0.34, "correction_for_the_hole's_images_already_included_eV": 2.27}}, {"line": "C 1s", "atom": "C3", "which_is": "C in C6H14N, bonded to H, N and 2 C", "atoms_like_it_with_itself": 2, "bond_lengths_ang": {"H": [1.1], "N": [1.46], "C": [1.53, 1.53]}, "height_over_the_clean_face's_outermost_heavy_atom_ang": 3.0, "binding_energy_eV": {"r²SCAN": 289.71, "HSE06": 289.68, "PBEsol": 289.8}, "shifts": [{"from": "free SiH3(NiPr2)'s C bonded to H, N and 2 C", "eV": {"r²SCAN": -1.65, "HSE06": -1.72, "PBEsol": -1.63}, "initial-state_part_in_r²SCAN_eV": -0.2, "final-state_part_in_r²SCAN_eV": -1.45}], "in_r²SCAN": {"bader_charge_without_and_with_the_hole_e": [0.42, -0.7], "species'_gain_of_bader_electrons_with_the_hole": 0.21, "correction_for_the_hole's_images_already_included_eV": 2.46}}, {"line": "C 1s", "atom": "C4", "which_is": "C in C6H14N, bonded to 3 H and C", "atoms_like_it_with_itself": 4, "bond_lengths_ang": {"H": [1.09, 1.09, 1.09], "C": [1.53]}, "height_over_the_clean_face's_outermost_heavy_atom_ang": 3.0, "binding_energy_eV": {"r²SCAN": 288.8, "HSE06": 288.76, "PBEsol": 288.83}, "shifts": [{"from": "free SiH3(NiPr2)'s C bonded to 3 H and C", "eV": {"r²SCAN": -1.5, "HSE06": -1.56, "PBEsol": -1.51}, "initial-state_part_in_r²SCAN_eV": -0.06, "final-state_part_in_r²SCAN_eV": -1.44}], "in_r²SCAN": {"bader_charge_without_and_with_the_hole_e": [-0.02, -1.1], "species'_gain_of_bader_electrons_with_the_hole": 0.15, "range_of_the_like_atoms'_initial-state_shifts_from_this_one_eV": [-0.11, 0.09], "correction_for_the_hole's_images_already_included_eV": 2.46}}, {"line": "In 3d5/2", "atom": "In5", "which_is": "surface In bonded to 3 As, and to N of the species", "atoms_like_it_with_itself": 1, "bond_lengths_ang": {"As": [2.61, 2.69, 2.81], "species N": [2.07]}, "height_over_the_clean_face's_outermost_heavy_atom_ang": 0.0, "binding_energy_eV": {"r²SCAN": 448.77, "HSE06": 448.74, "PBEsol": 448.7}, "shifts": [{"from": "the substrate's own line", "eV": {"r²SCAN": -0.25, "HSE06": -0.23, "PBEsol": -0.21}, "initial-state_part_in_r²SCAN_eV": -0.51, "final-state_part_in_r²SCAN_eV": 0.26}], "in_r²SCAN": {"bader_charge_without_and_with_the_hole_e": [1.05, 1.19], "correction_for_the_hole's_images_already_included_eV": 2.04}}, {"line": "As 3d5/2", "atom": "As6", "which_is": "surface As bonded to 3 In, and to Si of the species", "atoms_like_it_with_itself": 1, "bond_lengths_ang": {"In": [2.63, 2.65, 2.81], "species Si": [2.34]}, "height_over_the_clean_face's_outermost_heavy_atom_ang": -0.4, "binding_energy_eV": {"r²SCAN": 45.7, "HSE06": 45.75, "PBEsol": 45.76}, "shifts": [{"from": "the substrate's own line", "eV": {"r²SCAN": 0.36, "HSE06": 0.36, "PBEsol": 0.31}, "initial-state_part_in_r²SCAN_eV": 0.06, "final-state_part_in_r²SCAN_eV": 0.3}], "in_r²SCAN": {"bader_charge_without_and_with_the_hole_e": [-0.97, -0.98], "correction_for_the_hole's_images_already_included_eV": 2.02}}], "agreement_of_the_functionals": {"shifts_whose_sign_they_agree_on": 6, "shifts_whose_sign_they_disagree_on": 0, "their_mean_span": "0.07 eV, or 6% of the shifts' mean size"}, "clean_face's_top_atoms'_binding_energies_in_r²SCAN_eV": ["As bonded to 3 In, 0.0 Å deep: 45.21", "In bonded to 3 As, 0.7 Å deep: 449.32"], "structure": {"about": "In Å, with z along the outward normal. The atoms with lines are numbered, and the rest of the species and the slab's nearest atoms follow.", "cell_ang": [[12.903, 0.0, 0.0], [0.0, 12.165, 0.0], [0.0, 0.0, 24.0]], "atoms": ["Si1 0.00 0.00 0.00", "N2 -2.57 -3.96 0.58", "C3 -3.21 -3.44 1.78", "C4 -4.72 -3.68 1.75", "In5 -2.79 -3.04 -1.26", "As6 -0.35 -1.67 -1.60", "H 0.32 -0.57 1.33", "H -1.23 0.83 0.10", "H 1.12 0.89 -0.41", "C -1.83 -6.13 1.52", "C -1.43 -4.85 0.80", "C -0.25 -4.19 1.51", "C -2.89 -1.97 2.06", "H -2.18 -5.93 2.54", "H -2.64 -6.63 0.99", "H -0.99 -6.81 1.59", "H -1.07 -5.15 -0.20", "H -0.50 -3.92 2.54", "H 0.06 -3.27 0.99", "H 0.61 -4.87 1.55", "H -2.81 -4.01 2.63", "H -3.29 -1.32 1.27", "H -1.82 -1.81 2.12", "H -3.34 -1.64 3.00", "H -4.93 -4.74 1.59", "H -5.19 -3.37 2.69", "H -5.18 -3.11 0.95", "As -4.68 -1.24 -1.24", "In 2.03 -2.72 -1.96", "In -0.29 -0.08 -3.72", "As -2.43 -4.57 -3.45", "As -0.22 4.58 -1.25", "In 1.92 3.32 -1.99", "As -4.56 4.65 -1.21", "In -6.74 -2.65 -1.93", "As 1.90 1.39 -3.71", "In -2.41 3.36 -1.93", "In -0.33 5.98 -3.49"]}, "run_times": ["the ground state of a slab in VASP, in PBEsol and then r²SCAN, with its answer to a field (85 atoms): 1,137 s on 16 vCPUs (Intel Xeon).", "the ground state of a slab in VASP, in PBEsol and then r²SCAN and then HSE06 (85 atoms): 2,076 s on 16 vCPUs (Intel Xeon).", "a core hole of a slab in VASP, in PBEsol and then r²SCAN, 6 runs (85 atoms): 444 to 777 s each on 16 vCPUs (AMD EPYC, Intel Xeon).", "a core hole of a slab in VASP, in PBEsol and then r²SCAN and then HSE06, 6 runs (85 atoms): 1,207 to 1,995 s each on 16 vCPUs (AMD EPYC, Intel Xeon)."]}